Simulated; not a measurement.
{"formula": "Co6Ge2B", "space_group": "Amm2", "property": "magnetocrystalline anisotropy and orbital moments", "method": {"name": "r²SCAN with spin–orbit coupling, in the projected form, by second variation, summed by tetrahedra, without the spins' canting", "program": "dft", "known_error": "On 20 ferromagnetic metals in our tests, given their measured structures and orders, it had the measured easy direction for 16 and the anisotropy constant within a factor of two for 10, but another order can reverse its sign. r²SCAN has no unique form for spins that can tilt. On 60 random magnets with small cells, in the DFT code but with smearing, older PAW data and coarser k-meshes, the spin–orbit part in its multicollinear form, which we trust less, differed from the projected form's by a median of 21%, and had the other sign for 6."}, "notes": ["The remaining notes are on the crystal's structure and ground state.", "r²SCAN puts the magnetic metals Cr, Fe and Co too low in energy beside many of their compounds, so one that has been made can seem unstable, most of all where that element is among its competing phases.", "r²SCAN can give a metal moments that are too large, or that the real one lacks, and can choose the wrong order."], "structure": {"cell": {"a": 2.784, "b": 11.089, "c": 6.23}, "sites": [["Co", "2a", 0, 0, 0], ["Co", "2b", 0.5, 0, 0.3575], ["Co", "4d", 0, 0.1171, 0.6361], ["Co", "4e", 0.5, 0.1836, 0.9554], ["Ge", "4d", 0, 0.1739, 0.2664], ["B", "2b", 0.5, 0, 0.7532]], "relaxed_in": "r²SCAN", "starting_structure": "a calculated one from the Open Quantum Materials Database"}, "values": {"anisotropy_constant_MJ_per_m3": 0.41, "anisotropy_energy_meV_per_magnetic_atom": 0.041, "easy_axis": "a", "hard_axis": "b", "direction_is_clear_of_the_k_point_error": true, "orbital_moments_μB": {"spins along a": {"Co1": 0.068, "Co3": 0.046, "Co2": 0.059, "Co4": 0.053}, "spins along c": {"Co1": 0.077, "Co3": 0.052, "Co2": 0.06, "Co4": 0.052}}}, "ground_state": {"method": "r²SCAN", "program": "dft", "energy_above_hull_meV_per_atom": 84, "magnetic_order": "antiferromagnetic"}, "notes_on_the_results": {"notes": ["In the calculated order, spins are parallel out to 2.78 Å, and opposed in all of the Co3–Co4 pairs at 2.84 Å and in none of the Co2–Co4 pairs at 3.23 Å. An element's sites are numbered as they come in the structure. The real crystal's pattern can be another.", "Spin–orbit coupling is added to the collinear state by second variation. In r²SCAN the spin moments within atomic spheres are Co1 ±1.44, Co3 ±1.26, Co2 ±1.50, Co4 ±1.28, B ±0.07 μB.", "The easiest direction is a. Spins along c cost 0.041 meV per magnetic atom more, and along b, the hardest, 0.141. The barrier between the first two is K = 0.41 MJ/m³, to within about 0.15 from the k-points and how they are summed.", "In meV per magnetic atom, the energy along c less that along a is made of +0.0072 from spin–orbit coupling in second variation with smearing, +0.0297 from removing the smearing and +0.0037 from the dipolar fields between the atoms (without a sample's shape). Half the change in each element's spin–orbit energy is Co +0.0081, Ge −0.0007, B +0.0000. That splits what two elements cause together equally between them, and would add up to the first part if second order were exact. The shares leave out what removing the smearing adds, so they are at best a rough guide to which element causes the anisotropy.", "Orbital moments are means over a site's atoms, projected on orthogonalised (Löwdin) atomic orbitals, in second variation, and positive where parallel to the atom's spin.", "The dipolar part is summed over the spin density of the run without spin–orbit coupling. It leaves out each atom's field on itself, taking an atom to be all the points that lie nearest to it. With touching spheres as the atoms, it would be +0.0035 meV per magnetic atom, in place of +0.0037.", "In its projected form, r²SCAN sees the spin density only along the direction that is being tested, so a tilt of the spins away from that direction has no exchange field. Symmetry lets the spins cant when they lie along some of these directions. The projected form leaves out the energy of that canting, which can exceed the whole anisotropy, and reverse its sign.", "By the DFT code's own check, the state without spin–orbit coupling may be unstable. No lower one was sought, and it could have another anisotropy.", "The finest k-mesh has 6,318 points. The directions' energies are summed on it by tetrahedra, which have no smearing but converge more slowly with the k-mesh. The density, the spin and orbital moments and the elements' shares have a Gaussian smearing of 0.1 eV. The PAW data and the cutoff, of 561 eV, are the defaults of the DFT code.", "The anisotropy is for 0 K, and includes the dipolar energy. We haven't tested the orbital moments against measurements. The anisotropy belongs to the distorted crystal, and can be quite different in space group P-62m, with which the relaxation began.", "The remaining notes are on the crystal's structure and ground state.", "The crystal's relaxation began in space group P-62m with 9 atoms in the primitive cell, and didn't keep that symmetry."]}, "run_times": {"this_property": ["r²SCAN single point (18 atoms, 234 k-points, spin-polarised): 32 s on 16 vCPUs (Intel Xeon).", "NumPy and SciPy, dipolar sum over the spin density: 5 s on 16 vCPUs (Intel Xeon).", "r²SCAN single point with force-theorem magnetic anisotropy, continued from the converged state, 2 runs (18 atoms, 234 k-points, spin-polarised): 6.2 min (1,872-point k-mesh for the non-self-consistent bands) and 13 min (6,318-point k-mesh for the non-self-consistent bands) on 16 vCPUs (Intel Xeon).", "Together these used 5.3 vCPU-hours."]}}